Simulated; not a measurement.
{"formula": "CaSn4", "space_group": "Cmcm", "property": "orbital make-up of the electronic states", "method": {"name": "r²SCAN, with Löwdin's projections of the states", "program": "our DFT code", "known_error": "In our tests on 61 crystals, our DFT code and VASP agreed within 0.05 eV on a centre and 1 point on a share nine times in ten, but another choice of orbitals often changes a share by 10 to 60% of itself, and typically moves a centre by 0.1 eV, or by 0.3 for an early metal's d and 0.7 for a metal's p."}, "notes": ["Our DFT code projects the states on free atoms' orbitals, made orthogonal by Löwdin's method, and our own script averages over energy, so counts and shares are approximate.", "A shell's centre is the mean energy of the middle 80% of its filled states, over all its element's atoms, and its marks are the means around their 10% and 90% points. Its count includes its share of the bonds, so a formally empty shell has one too.", "Energies are from the Fermi level, and states are counted down to −17 eV. A shell may have gaps between its marks, so its centre is a mean and needn't be a level. Weight in a distant band can pull a mark far out, and the centre too.", "Densities of states are of both spins, and are converged to about 5%, except beside narrow peaks and in dips. Those at the Fermi level are averaged over about 0.1 eV, so beside a steep edge they take in its tail.", "The rest of the states lies in shells that aren't named, such as most elements' outer s, or in no orbital, as between the atoms. Most metals' empty p shells aren't projected on, so their neighbours' counts and shares take in part of that weight.", "The empty d shell of Ca is projected on for the shares, and not for the counts.", "The d shell of Ca is wide enough to take in part of the neighbours' states, so its weight at the Fermi level can be too high.", "These states are calculated without spin–orbit coupling, which would split Sn 5p.", "The remaining notes are on the crystal's structure and ground state.", "r²SCAN puts grey tin, the reference for Sn, about 0.1 eV per atom too far below white tin, the metal (against the real difference in Mehl et al., arXiv:2010.07168). So a metal's formation energy can be about 0.1 eV too high for each Sn atom, as our fit to measured intermetallics also finds, with a wide scatter. That changes its energy above the hull only where elemental Sn is a competing phase."], "structure": {"cell": {"a": 4.586, "b": 17.36, "c": 6.911}, "sites": [["Ca", "4c", 0, 0.3873, 0.25], ["Sn", "4a", 0, 0, 0], ["Sn", "4c", 0, 0.5874, 0.25], ["Sn", "8f", 0, 0.1952, 0.0391]], "relaxed_in": "r²SCAN", "starting_structure": "a calculated one from the Alexandria database"}, "values": {"filled_shells": {"Sn 5s": {"electrons_per_atom": 1.6, "centre_eV": -6.93, "lower_mark_eV": -10.0, "upper_mark_eV": -2.2}, "Sn 5p": {"electrons_per_atom": 2.7, "centre_eV": -2.98, "lower_mark_eV": -7.8, "upper_mark_eV": -0.6}}, "states_at_the_fermi_level_per_eV_per_atom": 0.48, "mean_states_per_eV_per_atom_in_ranges_from_the_fermi_level": {"−1.5 to 0 eV": 0.47, "−0.3 to 0 eV": 0.44, "0 to 0.3 eV": 0.46, "0 to 1.5 eV": 0.47}, "shares_at_the_fermi_level_percent": {"Sn 5p": 68, "Sn 5s": 14, "Ca 3d": 13, "the rest": 5}, "states_at_the_fermi_level_per_eV_per_atom_of_its_element": {"Ca 3d": 0.32, "Sn 5s": 0.086, "Sn 5p": 0.41}}, "ground_state": {"method": "r²SCAN", "program": "our DFT code", "energy_above_hull_meV_per_atom": 78, "magnetic_order": "none"}, "notes_on_the_results": {"notes": ["Within 1.5 eV of the Fermi level the density of states, per eV and atom and averaged over about 0.1 eV, is highest (0.57) at −1.40 eV. Within 1.5 eV of the Fermi level it is lowest (0.40) at −0.60 eV."]}, "run_times": {"this_property": ["Our DFT code, r²SCAN single point with density of states, 2 runs (10 atoms, 320 k-points, 2,250-point k-mesh for the density of states): 40 to 45 s each on 16 vCPUs (AMD EPYC).", "Of these, the runs added for the analysis of the shells (methods run: r²SCAN) used 11 vCPU-minutes.", "Of these, the runs added for the analysis of the Fermi level (methods run: r²SCAN) used 12 vCPU-minutes.", "A calculation may also rest on runs that weren't added for it."]}}